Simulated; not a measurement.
{"formula": "RbZn4(BO3)3", "space_group": "P2/c", "property": "point defect", "of": {"defect": "Zn vacancy", "site": ["Zn", "4g", 0.487, 0.1494, 0.1246]}, "method": {"name": "r²SCAN supercell at one k-point, searched from several starting structures in PBEsol, corrected for its size, and set against HSE06's band edges", "program": "VASP 6.6.1, with our DFT code for the band edges and the permittivity, and pydefect 0.10.1 for the correction", "known_error": "This sort of defect wasn't checked systematically, but donors' levels deeper than 0.1 eV were 0.4 eV from measured ones on average, and anion vacancies' 0.6 eV, and localised holes were up to 0.8 eV too deep; formation energies were 0.5 eV off for Schottky and Frenkel pairs, nearly all in halides, and a like calculation of neutral oxygen vacancies was 0.8 eV off."}, "notes": ["At a charge of 0 or above, the vacancy's holes can bond the anions around it in many ways. So further starting structures brought those anions together, or moved one towards the empty site. The most promising new structures, if any, were also relaxed in r²SCAN, and count where it finds them clearly lower. A still lower one isn't ruled out.", "The remaining notes are on the crystal's structure and ground state.", "The gap in r²SCAN is typically 20 to 30% too narrow, by our tests."], "caution": "Some of these results are doubtful; see the notes after them.", "structure": {"cell": {"a": 6.854, "b": 5, "c": 12.696, "beta": 92.46}, "sites": [["Rb", "2e", 0, 0.2289, 0.25], ["Zn", "4g", 0.209, 0.3348, 0.5609], ["Zn", "4g", 0.487, 0.1494, 0.1246], ["B", "2f", 0.5, 0.6538, 0.25], ["B", "4g", 0.1897, 0.1531, 0.9535], ["O", "2f", 0.5, 0.3773, 0.25], ["O", "4g", 0.0436, 0.2525, 0.8914], ["O", "4g", 0.2628, 0.1057, 0.4381], ["O", "4g", 0.2737, 0.2956, 0.0378], ["O", "4g", 0.4065, 0.2087, 0.669]], "relaxed_in": "r²SCAN", "starting_structure": "a measured one from the Crystallography Open Database"}, "values": {"host_band_gap_eV": 4.76, "stable_charges": [0, -1, -2], "further_charges_may_be_stable": true, "transition_levels": [{"charges": "0/-1", "above_valence_band_eV": null, "below_conduction_band_eV": null}, {"charges": "-1/-2", "above_valence_band_eV": 2.47, "below_conduction_band_eV": 2.29, "kind": "hole localised at the defect"}], "formation_energy_with_fermi_level_at_valence_band_top_eV": {"+2": 4.03, "0": null, "-1": 4.51, "-2": 6.98}, "formation_energy_with_fermi_level_in_mid_gap_eV": 2.13, "growth_for_these_energies": {"favours_the_defect": "most", "chemical_potentials_from_elements_at_0_K_eV": {"Zn": -2.17}, "in_equilibrium_with": ["O₂ gas at 1000 K and 1 bar", "solid ZnO from the Materials Project"]}, "opposite_growth": {"chemical_potentials_from_elements_at_0_K_eV": {"Zn": 0.0}, "in_equilibrium_with": ["elemental Zn"], "adds_to_formation_energy_eV": 2.17}, "unpaired_electrons": {"-1": 1, "-2": 0}, "capture_of_a_carrier": {"charge_before": -1, "captures": "electron", "zero_phonon_line_eV": 2.29, "relaxation_energy_eV": 1.24, "mean_phonon_energy_meV": 84, "huang_rhys_factor": 14.8, "classical_barrier_to_nonradiative_capture_eV": 0.22, "emission_peak_if_radiative_eV": 1.05, "emission_width_at_300_K_eV": 0.79}}, "ground_state": {"method": "r²SCAN", "program": "our DFT code", "energy_above_hull_meV_per_atom": 4, "magnetic_order": "none"}, "notes_on_the_results": {"notes": ["Charges from +2 to −2 were calculated, in a supercell of 68 atoms whose images lie 8.5 Å apart. There, at one mean-value k-point, away from Γ, VASP relaxed 40 defect structures with PBEsol, and then, with r²SCAN, the best at each charge that the defect held. A relaxation stops, often at its first step in the second functional, once it is predicted to gain under 4 meV more in the first or 8 meV in the second, and that gain is counted. One that runs out of steps may have up to 50 meV left. The size correction (after Kumagai and Oba) uses a static permittivity of 6.7 to 8.2 by axis. Of two sites it is on the one that is lowest at a charge of −2, by 0.21 eV in PBEsol. Its other charges were started only there, and on another site its levels may differ.", "Aligned by the mean electrostatic potential, HSE06's valence-band top lies 0.91 eV below r²SCAN's, and its conduction-band bottom 0.41 eV above r²SCAN's, whose gap is 3.44 eV with the supercell's settings. Unless it is said below, a deep level stays put while those edges move, so its depth changes by that edge's shift.", "The level (0/−1) isn't given: a further hole may well be held like the one before it, but this method can't show how deeply. At the level (−1/−2) the hole is localised on a pair of O that were 2.42 Å apart. Its energy is taken from the orbital that it empties, in the distorted cell with that orbital filled, since r²SCAN would spread it out, and moves with the valence-band top from r²SCAN to HSE06.", "At a charge of −2, its 4 nearest O (at first 1.93 to 1.96 Å away) move by 0.1 to 0.4 Å outwards. At a charge of +2, one O atom nearby moves 1.8 Å, into the empty site, and then has 2 O at 1.43 to 1.48 Å, while one other O atom moves 1.0 Å towards the site. At a charge of −1 the defect has the localised hole. It is shared by two O, which close from 2.42 to 2.23 Å and hold 56% and 31% of its orbital.", "These energies put the crystal 4 meV per atom above its competing phases of other formulas, which is within the functional's error, so it is taken as level with them, which narrows the chemical potentials' range or fixes them.", "At a charge of −1 the defect can capture an electron from the conduction-band bottom, which frees 2.29 eV. The atoms then move, by 3.4 amu^½ Å in mass-weighted distance, and give 1.24 eV to phonons, so the emission peaks at 1.05 eV. Of that relaxation, 0.39 eV is the correction for the cell's size, mostly for the ions' polarisation beyond it. The motion and its forces are only those within the cell. By the forces that set off that motion, the phonons' mean energy is 84 meV, and so the Huang–Rhys factor is 15. That makes the band 0.76 eV wide at half its height in the cold, and 0.79 eV at 300 K. The two states' parabolas cross 0.22 eV up, which is the classical barrier to capture without light. Any error in HSE06's gap passes into these energies. Stiff modes rule the phonons' mean energy, so the Huang–Rhys factor is a lower bound. In our tests in GaN, this method's emission peaks were 0.15 to 0.9 eV too low.", "These further numbers aren't settled. A state at a charge of 0 isn't counted, since this method can't put a further, loosely held hole on the same footing as the trapped first one. If it is counted, then by r²SCAN's own states, at +2, +1, 0, −1 and −2, without the trapped one, (+2/0) lies 0.06 eV above the valence-band top, and (0/−1) lies 0.92 eV above the valence-band top.", "By this method a hole also traps itself in the perfect crystal, by 0.70 eV, so no more than the rest of its depth binds it to the defect. Whether a charge more positive than 0 is stable isn't known, since that turns on an energy that this method can't give.", "These numbers aren't settled, and are only for information. With the Fermi level at the valence-band top, the formation energy came out at 4.85 eV at a charge of +1 and 4.26 eV or less at 0. A bound isn't a run's energy, but that of the next charge with a weakly bound carrier added.", "O₂ is taken as no richer than at 1000 K and 1 bar, and all else is at 0 K. With the Fermi level less than 1.27 eV below the conduction-band bottom its energy is below zero, so it would form until it had pushed the Fermi level back.", "Only the nearest neighbours are listed, so longer bonds may be left out. HSE06 often makes so wide a gap too narrow, by a few tenths of an eV or, in the widest, by over 2 eV, so levels may lie further from one edge or both than is given, and one just inside the true gap may be missed. The edges' error also passes into the formation energies of charged states, and of those with a shallow or localised carrier."]}, "run_times": {"this_property": ["Our DFT code, r²SCAN single point (34 atoms, 24 k-points): 45 s on 4 vCPUs (Intel Xeon).", "Our DFT code, HSE06 single point with band energies (34 atoms, 18 k-points, bands at 1 k-point): 2.6 min on 16 vCPUs (Intel Xeon).", "Our DFT code, r²SCAN single point with band energies (34 atoms, 50 k-points, bands at 4 k-points): 18 s on 16 vCPUs (Intel Xeon).", "Our DFT code, r²SCAN DFPT Γ-point phonons, permittivity and Born charges with their ground state (34 atoms, 24 k-points, further k-points of its own for the field's response): 3.3 min on 16 vCPUs (Intel Xeon).", "pydefect, finite-size charge corrections, 37 runs: 1 to 4 s each on 4 vCPUs, summing to 80 s.", "Its runs, timed or not, include those on the perfect crystal, and any on an element, but not those behind its hull of competing phases."]}}